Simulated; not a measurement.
{"formula": "V2MnPd9", "space_group": "P4/mmm", "property": "magnetic moments under pressure", "method": {"name": "r²SCAN, from cells of slightly less and more volume with the shape and atoms relaxed, at 0 K", "program": "dft", "known_error": "In our tests of r²SCAN on three strongly magnetic metals, the net moment's fall with pressure was within 12% of the measured one in two of them, but three times too small in YFe₂, and in 29 crystals whose d ln m/d ln V was 1 or more, another meta-GGA found no magnetic order in half, and typically differed by a factor of two in the rest."}, "notes": ["The remaining notes are on the crystal's structure and ground state.", "r²SCAN can give a metal moments that are too large, or that the real one lacks, and can choose the wrong order."], "structure": {"cell": {"a": 3.867, "c": 11.78}, "sites": [["V", "2g", 0, 0, 0.3295], ["Mn", "1a", 0, 0, 0], ["Pd", "1c", 0.5, 0.5, 0], ["Pd", "2e", 0, 0.5, 0.5], ["Pd", "2h", 0.5, 0.5, 0.3358], ["Pd", "4i", 0, 0.5, 0.1718]], "relaxed_in": "r²SCAN", "starting_structure": "a calculated one from the Alexandria database"}, "values": {"log_moment_slope_with_log_volume": 0.98, "hydrostatic_bulk_modulus_GPa": 174}, "ground_state": {"method": "r²SCAN", "program": "dft", "energy_above_hull_meV_per_atom": 6, "magnetic_order": "antiferromagnetic"}, "notes_on_the_results": {"notes": ["With 2% less and more volume (steps of 0.02 in ln V), and the shape and atoms relaxed, in the same magnetic order, the pressure changes by +3.67 and −3.29 GPa, which is a bulk modulus of 174 GPa. Each 1% of volume changes a by 0.32% and c by 0.37%.", "The integral of the spin density's size, which is 0.72 μB per atom, changes by −1.99% when squeezed and by +1.92% when stretched, so d ln m/d ln V is 0.98."]}, "run_times": {"this_property": ["r²SCAN relaxation in a fixed cell, 7 runs (24 atoms, 243 k-points, spin-polarised): from 34 s to 1.9 min (both of those: 3 steps) on 16 vCPUs, summing to 7.0 min."]}}